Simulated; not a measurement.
{"formula": "Au2Ge3", "space_group": "P6_3/mmc", "property": "optical response and colour of a metal", "method": {"name": "r²SCAN", "program": "dft", "known_error": "In our tests on 21 metals, its reflectance near 633 nm missed the measured one by 4 percentage points in the median, but by 19 to 28 in copper, TiN and AuAl₂, and in an earlier test by 38 in VN."}, "notes": ["The spectrum is that of independent particles, without local fields or spin–orbit coupling. The free electrons' damping isn't calculated, but taken as 0.1 eV. The transitions between bands are smeared by 0.1 eV, and their lifetimes, which would smooth peaks and dips, are left out.", "A reflectance is a flat surface's at normal incidence, and the colour is that of its mirror reflection in daylight. They and ε are means over polarisations. The film is free-standing and has that mean ε, and the sunlight is AM1.5G. The sphere is far smaller than the wavelength, and a value for a range is a mean over photon energy.", "r²SCAN puts the filled d bands of Au too high, so any transitions from them begin too low, in a true metal by some tenths of an eV.", "The lowest plasmon is taken as the first energy at which ε₁ rises through zero with an ε₂ under 2, or under 5 if that zero is sharp. The strongest peak of energy loss can lie far higher. Over 8 eV ε₁ often grazes zero, so the plasmon can be many eV wide, and another zero could have counted. Its energy hasn't been tested against measurement."], "structure": {"cell": {"a": 4.284, "c": 12.6}, "sites": [["Au", "4f", "1/3", "2/3", 0.139], ["Ge", "2b", 0, 0, 0.25], ["Ge", "4f", "1/3", "2/3", 0.571]], "relaxed_in": "r²SCAN", "starting_structure": "a calculated one from the Alexandria database"}, "values": {"unscreened_plasma_energy_of_free_electrons_eV": 5.95, "polarisation_of_plasmon_and_onset": "none, as they are those of the mean ε", "lowest_plasmon_eV": 14.01, "interband_onset_eV": null, "reflectance_percent": {"450 nm": 70, "550 nm": 74, "633 nm": 75, "650 nm": 74}, "permittivity_at_633_nm": {"ε1": -21, "ε2": 25}, "interband_ε2": {"0.5 eV": 137, "0.75 eV": 81, "1 eV": 53, "1.25 eV": 41, "1.5 eV": 36, "2 eV": 23, "3 eV": 9.3, "5 eV": 6.5}, "plasmonic_quality_−ε1/ε2_at_633_nm": 0.82, "colour_CIELAB": {"L*": 89, "a*": 0, "b*": 3, "C*": 3}, "sunlight_absorbed_by_an_opaque_piece_percent": 25, "daylight_through_a_10_nm_film_percent": 18, "width_of_hyperbolic_range_eV": 0.0, "absorption_of_a_small_sphere_in_water_um2_per_um3": {"400 to 700 nm": 12, "700 to 1350 nm": 2.7}, "mean_interband_ε2_from_800_to_2500_nm": 62}, "ground_state": {"method": "r²SCAN", "program": "dft", "energy_above_hull_meV_per_atom": 162, "magnetic_order": "none"}, "notes_on_the_results": {"notes": ["The free electrons' plasma energy is 5.95 eV (5.9 across c and 6.0 along c). With the transitions between bands, the lowest plasmon lies at 14.01 eV, where the mean ε₁ rises through zero and ε₂, with the free electrons' part, is 1.0.", "The mean ε₂ of the transitions between bands is already over 1 at 0.3 eV, the lowest energy that is looked at, so no onset is given. A clear window, in which it stays under 1 just above the plasmon, is looked for only where the plasmon lies under 5 eV.", "At 633 nm, depending on the polarisation, it reflects 76% across c and 71% along c, a contrast of 5 points.", "The absorption of a small sphere of it in water has no strong, clear peak between 0.5 and 5 eV, but rises to 76 μm² per μm³ by 5 eV. The sphere's plasmon needs ε₁ near −3.5 and a small ε₂."]}, "run_times": {"this_property": ["r²SCAN single point with independent-particle optics (10 atoms, 400 k-points, 140 bands, k·p interpolation between the k-points): 1.8 min on 4 vCPUs (Intel Xeon)."]}}